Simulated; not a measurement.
{"formula": "Ca3CuGa2", "space_group": "Pnma", "property": "electric field gradients and quadrupole couplings", "method": {"name": "r²SCAN", "program": "dft", "known_error": "In our tests on 74 crystals, 83 quadrupole couplings of various elements lay typically 10% from the measured ones, and within 25% four times in five, though small ones can be far off."}, "notes": ["The gradients are for atoms at rest. Vzz is the tensor's principal value of largest size. A coupling is the size of eQVzz/h, for the isotope's tabulated quadrupole moment Q (Stone, IAEA, INDC(NDS)-0833, 2021). A site's number counts its element's sites in the structure's order."], "values": {"sites": {"Ca1": {"Vzz_1e21_V_per_m2": 1.08, "asymmetry": 0.1, "isotope": "43Ca", "quadrupole_coupling_size_MHz": 1.07, "highest_NQR_line_MHz": 0.228}, "Ca2": {"Vzz_1e21_V_per_m2": -1.94, "asymmetry": 0.16, "isotope": "43Ca", "quadrupole_coupling_size_MHz": 1.91, "highest_NQR_line_MHz": 0.408}, "Ca3": {"Vzz_1e21_V_per_m2": 2.71, "asymmetry": 0.26, "isotope": "43Ca", "quadrupole_coupling_size_MHz": 2.67, "highest_NQR_line_MHz": 0.569}, "Cu": {"Vzz_1e21_V_per_m2": 6.19, "asymmetry": 0.64, "Vzz_axis": "at 84° to its shortest bond (to Ga)", "isotope": "63Cu", "quadrupole_coupling_size_MHz": 33.0, "highest_NQR_line_MHz": 17.6}, "Ga1": {"Vzz_1e21_V_per_m2": -3.0, "asymmetry": 0.63, "isotope": "69Ga", "quadrupole_coupling_size_MHz": 12.4, "highest_NQR_line_MHz": 6.59}, "Ga2": {"Vzz_1e21_V_per_m2": 9.91, "asymmetry": 0.37, "isotope": "69Ga", "quadrupole_coupling_size_MHz": 41.0, "highest_NQR_line_MHz": 21.0}}}, "structure": {"cell": {"a": 12, "b": 4.443, "c": 11.39}, "sites": [["Ca", "4c", 0.0553, 0.25, 0.1216], ["Ca", "4c", 0.2075, 0.25, 0.8092], ["Ca", "4c", 0.3873, 0.25, 0.0663], ["Cu", "4c", 0.125, 0.25, 0.3746], ["Ga", "4c", 0.2919, 0.25, 0.5065], ["Ga", "4c", 0.4605, 0.25, 0.8078]], "relaxed_in": "r²SCAN", "starting_structure": "a calculated one from the Alexandria database"}, "ground_state": {"method": "r²SCAN", "program": "dft", "energy_above_hull_meV_per_atom": 37, "magnetic_order": "none"}, "notes_on_the_results": {"notes": ["By Löwdin's projections, Cu's d orbitals hold 9.72 electrons, and dxy + dx²−y² − (dxz + dyz)/2 − dz² is −0.04, with z along the axis of Vzz. These counts move charge from anions to cations, so they compare only between sites with like neighbours, and to about 0.03 electron. A positive imbalance makes Vzz more positive, but uneven p orbitals, which aren't counted, often outweigh it.", "At Ca1, Ca2, Ca3, Ga1 and Ga2, a coarser mesh of k-points may change the gradient by up to a quarter, or by 0.04 × 10²¹ V/m² where it is small."]}, "run_times": {"this_property": ["r²SCAN single point with electric field gradients, 2 runs (24 atoms): 47 s (144 k-points) and 2.7 min (350 k-points) on 16 vCPUs (Intel Xeon).", "r²SCAN single point (24 atoms, 144 k-points): 63 s on 16 vCPUs (Intel Xeon).", "Together these used 73 vCPU-minutes."]}}